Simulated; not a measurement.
{"formula": "CsInH", "space_group": "R-3m", "property": "band gap", "method": {"name": "HSE06, without phonons or spin–orbit coupling, but for the values that name the coupling", "program": "dft", "known_error": "In our tests HSE06 closed several narrow gaps, of up to 0.3 eV, and an optical one of 0.75 eV. A zero can also be false where the real crystal has a lower symmetry."}, "notes": ["The change that spin–orbit coupling makes to the gap is from HSE06 made self-consistent with it.", "A gap that the coupling opens usually lies between inverted bands.", "Coordinates of k are in the reciprocal axes of the conventional cell."], "caution": "The crystal's structure or ground state is in some doubt; see the notes after the results.", "values": {"band_gap_eV": 0.0, "band_gap_with_spin_orbit_eV": 0.11, "gap_type_with_spin_orbit": "indirect", "valence_top_with_spin_orbit_at": "near k = (0, 0.02, 0.04)", "conduction_bottom_with_spin_orbit_at": "zone-boundary point k = (0, 0, 1.5)", "least_direct_gap_with_spin_orbit_eV": 0.19}, "structure": {"cell": {"a": 5.248, "c": 22.951}, "sites": [["Cs", "6c", 0, 0, 0.1038], ["In", "6c", 0, 0, 0.3251], ["H", "6c", 0, 0, 0.2419]], "relaxed_in": "r²SCAN+rVV10", "starting_structure": "a calculated one from the Alexandria database"}, "ground_state": {"method": "r²SCAN+rVV10", "program": "dft", "energy_above_hull_meV_per_atom": 0, "band_gap_eV": 0.0, "magnetic_order": "none"}, "notes_on_the_results": {"notes": ["The valence and conduction bands overlap, by at least 0.05 eV.", "The remaining notes are on the crystal's structure and ground state.", "The ground state's bands, in r²SCAN+rVV10, touch or overlap only slightly, and that functional can close a real gap."]}, "run_times": {"this_property": ["HSE06 single point with band energies (6 atoms, 108 k-points, bands at 4 k-points): 13 s on 16 vCPUs (AMD EPYC).", "r²SCAN+SOC single point with band energies (6 atoms, 196 k-points, with a search for the band edges over many further k-points): 7 s on 16 vCPUs (AMD EPYC).", "HSE06+SOC single point with band energies, 3 runs (6 atoms, 108 k-points): from 99 s (bands at 2 k-points) to 1.8 min (bands at 3 k-points) on 16 vCPUs (AMD EPYC), summing to 5.0 min.", "r²SCAN single point, 2 runs (6 atoms): 4 s (49 k-points) and 7 s (500 k-points) on 4 vCPUs (AMD EPYC).", "r²SCAN single point with band energies, 2 runs (6 atoms, 256 k-points): 7 s (bands at 150 k-points) and 7 s (bands at 13 k-points) on 4 vCPUs (AMD EPYC).", "r²SCAN single point with band energies (6 atoms, 256 k-points, bands at 522 k-points): 7 s on 16 vCPUs (AMD EPYC).", "Together these used 90 vCPU-minutes."]}}